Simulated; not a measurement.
{"formula": "La3YO", "space_group": "Pm-3m", "property": "plasma frequency and Fermi velocity", "method": {"name": "r²SCAN+rVV10", "program": "The DFT code and BoltzTraP2 26.3.1", "known_error": "In our tests on 28 metals, its plasma frequencies missed the measured ones by 13% in the median and were mostly too high, most of all in the magnets Fe and FeSn, at 1.7 and 2.6 times the measured."}, "notes": ["BoltzTraP2 interpolated the bands from 385 irreducible k-points. The sums over the Fermi surface are at 300 K, without spin–orbit coupling. The plasma frequency is Drude's, unscreened. All electrons are taken to have one mean free path λ, which isn't calculated. Correlations that make electrons heavier are left out."], "values": {"plasma_frequency_eV": 4.0, "rms_fermi_velocity_1e5_m_per_s": 4.67, "resistivity_times_mean_free_path_1e-16_ohm_m2": 15.4}, "structure": {"cell": {"a": 5.165}, "sites": [["La", "3c", 0, 0.5, 0.5], ["Y", "1a", 0, 0, 0], ["O", "1b", 0.5, 0.5, 0.5]], "relaxed_in": "r²SCAN+rVV10", "starting_structure": "a calculated one from the Alexandria database"}, "ground_state": {"method": "r²SCAN+rVV10", "program": "dft", "energy_above_hull_meV_per_atom": 56, "magnetic_order": "none"}, "notes_on_the_results": {"notes": ["On their own k-mesh, these sums have 0.77 states per eV and atom at the Fermi level."]}, "run_times": {"this_property": ["r²SCAN+rVV10 single point with band energies, 3 runs (5 atoms, 500 k-points): from 7 s (bands at 35 k-points) to 14 s (bands at 168 k-points) on 4 vCPUs (AMD EPYC), summing to 30 s.", "r²SCAN+rVV10 single point with band energies, 4 runs (5 atoms, 500 k-points): from 8 s to 9 s (both of those: bands at 320 k-points) on 16 vCPUs (AMD EPYC), summing to 34 s.", "BoltzTraP2, band interpolation and Boltzmann transport, 4 runs (5 atoms, 7 bands): from 4 s (35 irreducible k-points) to 6 s (385 irreducible k-points) on 4 vCPUs (AMD EPYC), summing to 20 s.", "Together these used 12 vCPU-minutes."]}}